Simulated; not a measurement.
{"step": "RhCl(PF3)2* → RhCl(PF3)* + PF3*", "face": "Rh(100)", "about": "Part of a network of reactions for the thermal atomic layer deposition of Rh on itself. The slab was cut from the crystal at rev-vdW-DF2's lattice (a = 3.811 Å), and is 7.6 Å thick, with its lowest 60% of atoms held. In rev-vdW-DF2 its surface energy is 14% above that of the lowest face that was tried, (111). In rev-vdW-DF2's tests of this slab with Cl, CO and an adatom, a finer k-mesh than the energies' moved an energy of adsorption by up to 0.01 eV (0.6%), a wider cell (where the site was the same) by 0.007 eV (0.4%), and more held layers by 0.02 eV (1.1%), where the percentages are of those energies' mean size.", "method": "Plane-wave PAW DFT in our DFT code. rev-vdW-DF2 made the structures and vibrations, from starts that learned potentials proposed, and r²SCAN+rVV10, optB88-vdW and RPBE are single points on those structures. optB88-vdW is close kin to rev-vdW-DF2, so their agreement shows little, and RPBE has no dispersion, so it binds large fragments too weakly. A star marks what is adsorbed. Each fragment is alone in its cell on a clean face, where a film that grows is crowded and rough. Energies are electronic, with no zero-point energy unless they say so. The slab is Rh125, with its lowest 75 atoms held, in a cell of 1.82 nm² by 25 Å, with a dipole correction. Its k-mesh is 2×2 shifted for structures and 3×3 shifted for energies, which are extrapolated from a Gaussian smearing of 0.2 eV. Each energy had a search for lower electronic states. rev-vdW-DF2's also tested for a magnet, and the other methods have spin only where it found one. Wavenumbers are with the slab held still, so by the reduced mass the stretch of a bond to one of its atoms is too low, by up to about half where that atom is much the lighter. Reactants and products are each at their lowest found, and apart, from runs that aren't among those timed here. For a metal complex that any cycle doses, a whole silane, H2, O2, O3 and N2O, that is only among the forms in which it lands from the gas. Free molecules and solids were relaxed in rev-vdW-DF2 too, in cells and meshes of their own, and each method has one cutoff for them and the slab. Atoms count as bonded within 1.22 times the sum of their covalent radii plus 0.1 Å, and hollows of different stacking aren't told apart.", "search": "The learned potential PET-MAD began 36 scans and 80 guesses with the bonds half made, and refined the lowest, which it also tried at 24 other places. Another learned potential climbed from 32 copies of the lowest tops. A second search began from a low pose of RhCl(PF3)2* that DFT had relaxed, and DFT also tried pulling that apart. DFT tried 2 of the lowest paths, and a lower one may exist. Moves between sites and conformers are taken to be faster than the step. One calculator jumped between all these structures, which is the likely cause of any warning on its trajectory's energy.", "known_errors": ["Against 15 barriers of small molecules on Ru, Rh, Ir and NiAl, derived from measurements (three are those of functionals that match molecular beams, one of them RPBE), the mean absolute error was 0.41 eV (46% of the mean size) in rev-vdW-DF2, 0.50 (55%) in r²SCAN+rVV10, 0.35 (39%) in optB88-vdW and 0.16 (18%) in RPBE. On average rev-vdW-DF2 put the 7 from the gas 0.56 eV (77%) too low, the 5 splittings on the surface 0.29 eV (31%) too low and the 3 recombinations 0.28 eV (22%) too high. In rev-vdW-DF2, 29 differences between them of over 0.2 eV (0.87 on average) were 58% off, and 86% had the right sign. So rev-vdW-DF2 missed our pass mark (0.2 eV and 25%, with differences under 50% off and 85% right in sign). RPBE met it. Trends between faces are barely tested. No measured case had a halogen, a precursor or a large ligand, or was on Mo or a silicide.", "In all 26 whole reactions that were checked against tabulated enthalpies (of metal halides, carbonyls and RuO₄), all four methods put the way from the gaseous precursor to the film too far uphill, by a mean 1.6 to 1.9 eV a molecule (47% to 57% of the mean size). Their spread doesn't show this error, and how it's shared among the steps is unknown.", "A random 162 steps were searched again on PET-MAD alone, about three times as hard and from another seed. In rev-vdW-DF2 its top was over 0.1 eV lower (about 14% of a typical barrier) in 24, and that much higher in 11. Only 10 of the lower ones were converged saddles that lead to the products, and those were at most 0.5 eV lower.", "As a test of the program alone, VASP made r²SCAN+rVV10 single points on the same structures for 1099 steps of smaller fragments without spin. Its barriers differed from our DFT code's by a mean 0.004 eV (0.6% of their mean size), and by at most 0.03."], "outcome": "The top is a saddle that was converged on DFT's forces, with a negative curvature along its mode. DFT relaxations from its two sides gave the structures before and after it. Those could stop at 0.05 eV/Å, so either may be a shelf and no true minimum. The Rh–P distance is already 3.04 Å in the minimum before this saddle, as such a bond is stretched in the reactant too.", "top_above_the_reactants_eV": {"rev-vdW-DF2": 0.05, "r²SCAN+rVV10": 0.07, "optB88-vdW": 0.05, "RPBE": 0.07, "range": "0.02 eV, of values near zero (0.02 eV without RPBE)"}, "top_above_the_free_molecule_eV": {"rev-vdW-DF2": -3.9, "r²SCAN+rVV10": -4.49, "optB88-vdW": -3.95, "RPBE": -2.03, "range": "2.46 eV, 68% of their mean size (0.59 eV without RPBE)", "signs": "agree"}, "reaction_energy_eV": {"rev-vdW-DF2": -0.25, "r²SCAN+rVV10": -0.18, "optB88-vdW": -0.24, "RPBE": -0.47, "range": "0.29 eV, 102% of their mean size (0.07 eV without RPBE)", "signs": "agree"}, "rates": {"about": "By transition-state theory, at kT/h over the highest in free energy of the top and the two sides, with no tunnelling, diffusion or count of equivalent paths. Where two fragments meet, a constant is per site, and is to be multiplied by both coverages. The adsorbate's atoms vibrate harmonically on a rigid slab, with imaginary modes and those under 50 cm⁻¹ raised to that, which understates the entropy of what is loosely bound.", "°C": [200, 300, 400], "forward": {"rev-vdW-DF2_zero_point_change_to_the_top_eV": 0.0, "rev-vdW-DF2_prefactor_over_the_top_at_300_°C_per_s": "9.2e+11", "log10_rate_constant_per_s": {"rev-vdW-DF2": [11.5, 11.6, 11.6], "r²SCAN+rVV10": [11.3, 11.4, 11.5], "optB88-vdW": [11.4, 11.5, 11.6], "RPBE": [11.2, 11.3, 11.4], "range": [0.3, 0.3, 0.2], "range_without_RPBE": [0.2, 0.2, 0.1]}}, "backward": {"rev-vdW-DF2_zero_point_change_to_the_top_eV": -0.02, "rev-vdW-DF2_prefactor_over_the_top_at_300_°C_per_s": "1.4e+12", "log10_rate_constant_per_s": {"rev-vdW-DF2": [9.2, 9.7, 10.1], "r²SCAN+rVV10": [9.6, 10.1, 10.4], "optB88-vdW": [9.1, 9.7, 10.0], "RPBE": [6.5, 7.5, 8.2], "range": [3.1, 2.6, 2.2], "range_without_RPBE": [0.5, 0.4, 0.4]}}, "from_the_gas": {"about": "Of an ideal gas that is trapped at every collision, and then either leaves or takes this step, on 15 sites a nm².", "collisions_per_site_and_s_at_10_Pa": [4600.0, 4100.0, 3800.0], "log10_chance_per_collision": {"rev-vdW-DF2": [0.0, 0.0, 0.0], "r²SCAN+rVV10": [0.0, 0.0, 0.0], "optB88-vdW": [0.0, 0.0, 0.0], "RPBE": [0.0, 0.0, 0.0], "range": [0.0, 0.0, 0.0], "range_without_RPBE": [0.0, 0.0, 0.0]}}}, "in_rev-vdW-DF2": {"apart": {"RhCl(PF3)2*": "Rh to 4 Rh; Cl to 2 Rh; P to 1 Rh", "RhCl(PF3)*": "Rh to 4 Rh; Cl to 1 Rh", "PF3*": "P to 1 Rh"}, "along_the_path": {"before": {"eV_against_the_top_on_the_structures_mesh": -0.04, "parting_Rh1–P8_Å": 3.04, "bonded": "Rh to 4 Rh; Cl to 2 Rh; P to 1 Rh"}, "top": {"eV_against_the_top_on_the_structures_mesh": 0.0, "parting_Rh1–P8_Å": 3.25, "bonded": "Rh to 4 Rh; Cl to 1 Rh; P to 2 Rh"}, "after": {"eV_against_the_top_on_the_structures_mesh": -0.02, "parting_Rh1–P8_Å": 3.41, "bonded": "Rh to 4 Rh; Cl to 1 Rh; P to 2 Rh"}}, "at_the_top": {"bonds_to_the_slab_Å": {"Rh1–Rh(s)": [2.52, 2.62, 2.64, 2.71], "Cl2–Rh(s)": [2.36], "P8–Rh(s)": [2.19, 2.76]}, "own_bonds_Å": {"Rh1–Cl2": 2.42, "Rh1–P4": 2.16, "F3–P4": 1.58, "P4–F5": 1.58, "P4–F6": 1.58, "F7–P8": 1.6, "P8–F9": 1.6, "P8–F10": 1.58}, "bader_charge_e": -0.35, "bader_charges_e": {"Rh1": 0.06, "Cl2": -0.39, "F3": -0.8, "P4": 2.43, "F5": -0.81, "F6": -0.79, "F7": -0.8, "P8": 2.33, "F9": -0.8, "F10": -0.8}, "work_function_eV": {"clean": 5.37, "with_it": 5.6}, "d_band_centre_of_the_bonded_atoms_when_clean_eV": -1.69, "largest_move_of_a_slab_atom_Å": 0.23, "wavenumbers_cm-1": "25i 26 35 40 44 57 67 86 107 131 146 160 170 192 196 198 249 272 312 338 350 354 484 491 737 755 797 801 816 821", "structure_Å": "Rh1 0.00 0.00 1.81; Cl2 1.92 -1.37 2.34; F3 -2.46 1.62 3.26; P4 -0.89 1.43 3.17; F5 -0.48 2.95 3.09; F6 -0.63 1.22 4.71; F7 -3.20 -3.54 2.51; P8 -2.03 -2.53 2.11; F9 -2.46 -1.45 3.21; F10 -0.88 -3.20 2.98; Rh(s) -1.50 1.22 0.05; Rh(s) -1.54 -1.55 0.22; Rh(s) 1.24 1.26 0.01; Rh(s) 1.24 -1.56 0.08; Rh(s) -1.48 -4.22 0.00"}}, "notes": ["Whatever has over nine atoms other than H is in a wider cell than the rest. Each energy is taken against its own cell's clean slab."], "doubts": ["Some of these results are doubtful; see the notes after them."], "notes_on_the_results": {"doubts": ["RhCl(PF3)2* is 0.17 eV higher in rev-vdW-DF2 in the lowest pose found with no bond past the usual limit.", "On PET-MAD the molecule broke as it landed in 99 of 112 tries, so it probably also has a faster way to split than this one."]}, "run_times": ["a search for a fragment's poses with the learned potential PET-MAD (135 atoms): 3,887 s on 16 vCPUs (Intel Xeon).", "a search for a step's saddles with the learned potential PET-MAD, 2 runs (135 atoms): 3,341 to 6,653 s each on 16 vCPUs (AMD EPYC).", "rev-vdW-DF2 search for a saddle and its ends in our DFT code, with the learned potential PET-MAD choosing the steps, 4 runs (135 atoms): 1,438 to 9,849 s each on 16 vCPUs (AMD EPYC, Intel Xeon).", "rev-vdW-DF2 relaxation of a slab in our DFT code (125 atoms): 209 s on 16 vCPUs (Intel Xeon).", "a run of our DFT code that needed more memory, 2 runs (125 to 135 atoms): 314 to 912 s each on 16 vCPUs (AMD EPYC, Intel Xeon).", "rev-vdW-DF2 single point on a slab in our DFT code, with a search for lower electronic states, 2 runs (125 to 135 atoms): 409 to 1,073 s each on 32 vCPUs (AMD EPYC, Intel Xeon).", "r²SCAN+rVV10 single point on a slab in our DFT code, with a search for lower electronic states, 2 runs (125 to 135 atoms): 561 to 603 s each on 16 vCPUs (AMD EPYC, Intel Xeon).", "optB88-vdW single point on a slab in our DFT code, with a search for lower electronic states, 2 runs (125 to 135 atoms): 151 to 160 s each on 16 vCPUs (AMD EPYC).", "RPBE single point on a slab in our DFT code, with a search for lower electronic states, 2 runs (125 to 135 atoms): 285 to 298 s each on 16 vCPUs (Intel Xeon).", "rev-vdW-DF2 single point on a slab in our DFT code, with a search for lower electronic states (125 atoms): 210 s on 16 vCPUs (Intel Xeon).", "searches for saddles and their ends with a learned potential, and not DFT (135 atoms): 27 s on one shared H100.", "rev-vdW-DF2 force constants of an adsorbate by finite differences in our DFT code, 2 runs (135 atoms): 1,106 to 1,704 s each on 16 vCPUs (AMD EPYC, Intel Xeon)."]}